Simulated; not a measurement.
{"material": "amorphous C₅₅Si₃₃N₁₂ at 2.682 g/cm³", "family": "covalent amorphous films", "design": {"base": "C", "second": "Si", "second_percent": 33, "third": "N", "third_percent": 12, "fourth": null, "fourth_percent": 0, "packing": 94}, "nominal_atomic_percent": {"C": 55.0, "N": 12.0, "Si": 33.0}, "method": "One cell of this glass, which learned potentials quenched from the melt and DFT then relaxed. One cell's values scatter about the glass's. Springs hindered gas molecules from forming while it was hot, and where there is Si they also hinder any O from bonding to C or H. The density is an input. So fast a quench leaves far more dangling bonds than a real film has, and the composition may really crystallise or unmix. VASP then calculated the cells in r²SCAN+rVV10 at one k-point, without spin. A cell counts as relaxed if no force is over 0.15 eV/Å. A learned potential proposes how the ions follow a strain or a field, and directions in which it slides are pinned. That can leave one cell's modulus a fifth too high. The moduli are Voigt's averages, an upper bound. Neighbours are counted within 0.4 Å of the sum of their covalent radii but not across four-membered rings, and their means are over the atoms other than hydrogen. The mean bond length averages each kind of bond's median, and leaves out bonds to hydrogen. The formation energy is from the elements' crystals and molecules, whose runs had their own cutoff and k-meshes, with no correction. The electrons' responses are plain r²SCAN's. The spectrum is of independent electrons on a finer mesh, with the empty bands raised by HSE06's shift. The index is at 633 nm, from ε∞ in a finite field, with that spectrum's dispersion. A defect's absorption can pull a cell's index below √ε∞.", "check_against_measurements": {"summary": "Against measurements on deposited films, at their measured densities, this method's mean error, and its root-mean-square error in a change, were: Young's modulus 15% high and 31% (9 cases, and 4 with no value); index 31% high and 76% (10 cases, and 7 with no value); dielectric constant κ 4% low and 23% (13 cases, and 1 with no value). Over amorphous materials of all sorts, they were 1% high and 2% for 50 bond lengths, and 1% high and 13% for 53 coordination numbers. The index did no better than predicting no change. No formation energy or thermal conductivity was compared.", "properties": {"Young's modulus": {"bar": "missed, with an error in a change of 31%, against a bar of 22% and 143% for predicting no change", "least_change_taken_as_resolved": "37%"}, "dielectric constant κ": {"bar": "missed, with an error in a change of 23%, against a bar of 15% and 40% for predicting no change", "least_change_taken_as_resolved": "27%"}, "mean bond length": {"bar": "missed, with an error in a change of 2.7% among films, against a bar of 2% and 22% for predicting no change", "least_change_taken_as_resolved": "4%"}, "mean coordination number": {"bar": "missed, with an error in a change of 13% (15% among films), against a bar of 10% and 69% for predicting no change", "least_change_taken_as_resolved": "17%"}}, "failed": {"refractive index": "an error in a change of 76%, against a bar of 3.5% and 18% for predicting no change"}}, "atoms_in_the_cell": {"C": 55, "N": 12, "Si": 33}, "density_g_per_cm3": 2.682, "youngs_modulus_gpa": 242.291, "mean_coordination": 3.52, "mean_bond_length_angstrom": 1.754, "formation_energy_ev_per_atom": 0.182, "pressure_gpa": -1.279, "bulk_modulus_gpa": 150.766, "shear_modulus_gpa": 98.32, "hse06_gap_between_levels_at_gamma_ev": 0.199, "failures": ["It gave no response to a field. Its gap in r²SCAN is under 0.25 eV, which is too narrow for a finite field."], "structure_from_the_learned_potential": {"cubic_cell_side_angstrom": 10.282, "positions_angstrom": {"C": [[4.968, 8.107, 6.816], [6.887, 1.35, 1.518], [1.294, 2.919, 4.75], [4.996, 3.281, 3.359], [4.829, 9.665, 9.217], [6.88, 4.383, 1.106], [8.424, 0.408, 10.044], [0.542, 4.827, 1.98], [1.801, 3.16, 6.148], [3.488, 8.107, 6.657], [1.195, 3.809, 8.424], [3.064, 4.928, 7.327], [6.951, 9.354, 5.976], [2.656, 4.393, 6.099], [5.633, 8.834, 5.836], [0.777, 1.277, 0.389], [5.373, 6.25, 3.093], [0.806, 4.337, 3.332], [7.142, 7.258, 0.103], [0.865, 3.156, 7.29], [7.988, 9.36, 0.127], [5.627, 0.288, 8.783], [9.838, 0.762, 3.27], [1.505, 10.193, 8.696], [7.231, 10.166, 4.872], [2.356, 4.665, 8.578], [6.277, 3.354, 8.664], [3.046, 4.703, 4.8], [1.182, 6.042, 1.754], [2.211, 3.932, 3.797], [7.65, 9.23, 7.19], [4.877, 1.814, 6.144], [3.532, 1.928, 8.479], [10.177, 3.93, 1.123], [2.067, 0.228, 5.683], [5.708, 5.08, 0.227], [7.496, 8.38, 9.562], [2.815, 8.248, 3.528], [7.066, 8.469, 8.189], [2.28, 7.809, 7.299], [5.505, 6.686, 8.697], [0.06, 3.706, 4.256], [9.436, 0.393, 9.052], [5.06, 9.299, 4.599], [8.073, 8.832, 1.547], [5.142, 4.207, 9.312], [8.018, 1.538, 0.607], [5.826, 7.779, 7.918], [0.522, 0.556, 9.484], [6.191, 6.333, 9.86], [7.639, 7.402, 1.411], [5.729, 5.035, 6.176], [7.472, 2.622, 4.076], [6.057, 0.016, 4.037], [0.958, 8.697, 1.565]], "N": [[9.941, 7.937, 3.719], [3.514, 7.302, 0.729], [8.219, 5.587, 3.843], [9.347, 6.864, 6.228], [10.113, 5.898, 8.718], [5.282, 8.898, 1.899], [9.107, 1.3, 6.3], [8.509, 3.963, 6.342], [8.94, 3.269, 8.873], [3.168, 2.899, 0.925], [3.222, 10.186, 0.721], [2.348, 0.895, 2.842]], "Si": [[6.523, 2.942, 2.367], [9.698, 9.223, 2.479], [5.683, 2.014, 4.569], [1.185, 9.432, 7.069], [9.096, 6.827, 4.651], [2.37, 1.436, 1.197], [1.706, 7.271, 0.505], [8.526, 4.001, 4.6], [1.246, 1.124, 4.168], [9.234, 10.124, 7.314], [3.494, 3.425, 9.561], [7.604, 3.143, 9.949], [9.803, 2.025, 1.472], [8.525, 1.161, 4.604], [4.366, 8.806, 0.509], [8.856, 5.992, 7.55], [3.491, 3.768, 2.391], [10.145, 4.255, 9.565], [4.693, 7.975, 3.262], [3.223, 9.176, 5.103], [6.534, 10.027, 2.225], [3.101, 1.729, 6.567], [4.755, 5.347, 7.702], [5.322, 1.917, 7.873], [7.174, 5.913, 2.425], [2.378, 9.556, 2.235], [4.315, 5.814, 1.5], [7.07, 4.481, 7.198], [1.191, 7.429, 2.964], [4.907, 4.937, 4.526], [3.169, 0.29, 9.215], [1.541, 6.505, 8.617], [9.373, 2.743, 7.234]]}}, "structure_relaxed_by_dft": {"cubic_cell_side_angstrom": 10.282, "positions_angstrom": {"C": [[4.964, 8.102, 6.827], [6.893, 1.356, 1.527], [1.279, 2.928, 4.753], [5.005, 3.312, 3.367], [4.873, 9.706, 9.225], [6.893, 4.395, 1.105], [8.369, 0.415, 10.012], [0.531, 4.814, 1.988], [1.812, 3.147, 6.157], [3.479, 8.12, 6.665], [1.197, 3.807, 8.429], [3.064, 4.936, 7.319], [6.972, 9.318, 5.974], [2.641, 4.392, 6.089], [5.648, 8.82, 5.841], [0.774, 1.264, 0.404], [5.362, 6.257, 3.095], [0.804, 4.348, 3.338], [7.158, 7.232, 0.104], [0.862, 3.153, 7.291], [7.973, 9.355, 0.105], [5.747, 0.303, 8.816], [9.83, 0.77, 3.24], [1.493, 10.158, 8.684], [7.246, 10.144, 4.871], [2.357, 4.664, 8.568], [6.274, 3.366, 8.654], [3.034, 4.71, 4.792], [1.154, 6.043, 1.759], [2.194, 3.919, 3.779], [7.686, 9.188, 7.183], [4.875, 1.818, 6.144], [3.526, 1.908, 8.458], [10.184, 3.893, 1.128], [2.059, 0.242, 5.672], [5.707, 5.071, 0.234], [7.508, 8.344, 9.556], [2.816, 8.259, 3.548], [7.096, 8.406, 8.166], [2.245, 7.803, 7.265], [5.448, 6.709, 8.745], [0.056, 3.728, 4.278], [9.436, 0.37, 9.067], [5.07, 9.295, 4.615], [8.06, 8.848, 1.54], [5.141, 4.203, 9.308], [8.005, 1.545, 0.605], [5.823, 7.762, 7.92], [0.523, 0.567, 9.493], [6.177, 6.319, 9.872], [7.627, 7.405, 1.417], [5.72, 5.057, 6.19], [7.455, 2.621, 4.082], [6.061, 0.018, 4.065], [0.966, 8.689, 1.566]], "N": [[9.937, 7.946, 3.711], [3.524, 7.302, 0.747], [8.207, 5.593, 3.849], [9.356, 6.843, 6.233], [10.109, 5.922, 8.749], [5.281, 8.92, 1.915], [9.065, 1.299, 6.318], [8.481, 3.948, 6.336], [8.958, 3.231, 8.873], [3.174, 2.909, 0.914], [3.233, 10.185, 0.73], [2.358, 0.907, 2.847]], "Si": [[6.529, 2.964, 2.371], [9.71, 9.221, 2.46], [5.682, 2.042, 4.582], [1.188, 9.429, 7.037], [9.092, 6.837, 4.654], [2.384, 1.442, 1.195], [1.703, 7.269, 0.512], [8.522, 4.003, 4.606], [1.24, 1.135, 4.166], [9.266, 10.102, 7.287], [3.48, 3.415, 9.531], [7.605, 3.164, 9.936], [9.785, 2.017, 1.487], [8.538, 1.157, 4.594], [4.395, 8.815, 0.496], [8.842, 6.053, 7.593], [3.492, 3.777, 2.385], [10.148, 4.255, 9.562], [4.686, 7.988, 3.275], [3.224, 9.203, 5.108], [6.554, 10.02, 2.236], [3.094, 1.714, 6.566], [4.745, 5.368, 7.709], [5.351, 1.889, 7.882], [7.164, 5.913, 2.439], [2.388, 9.563, 2.24], [4.321, 5.829, 1.501], [7.078, 4.502, 7.192], [1.201, 7.43, 2.97], [4.91, 4.953, 4.525], [3.181, 0.253, 9.184], [1.535, 6.545, 8.614], [9.376, 2.761, 7.213]]}}, "run_times": ["melt and quenches on learned NEPs in LAMMPS, and an anneal on PET-MAD-S 1.6, 6 runs (100 atoms): 4,897 to 5,192 s each on 4 vCPUs (AMD EPYC).", "r²SCAN+rVV10 relaxation in VASP, 6 runs (100 atoms): 360 to 517 s each on 16 vCPUs (AMD EPYC, Intel Xeon).", "r²SCAN response to a field in VASP (100 atoms): 1,943 s on 16 vCPUs (AMD EPYC).", "r²SCAN+rVV10 force constants in VASP (100 atoms): 588 s on 16 vCPUs (AMD EPYC).", "r²SCAN+rVV10 elastic constants in VASP, 6 runs (100 atoms): 465 to 912 s each on 16 vCPUs (AMD EPYC, Intel Xeon).", "HSE06 levels in VASP, 4 runs (100 atoms): 61 to 324 s each on 16 vCPUs (Intel Xeon).", "r²SCAN optical spectrum in VASP, 4 runs (100 atoms): 327 to 409 s each on 16 vCPUs (AMD EPYC, Intel Xeon).", "r²SCAN response to a field in VASP, with no result, 3 runs: 62 to 73 s each on 16 vCPUs (AMD EPYC)."]}